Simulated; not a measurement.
{"formula": "Rb2B12H12", "space_group": "Fm-3", "property": "Seebeck coefficient against doping and temperature", "of": {"carriers": "holes"}, "method": {"name": "Boltzmann equation at a constant relaxation time, on HSE06's bands with spin–orbit coupling", "program": "The DFT code and BoltzTraP2 26.3.1", "known_error": "In our only tests with gaps over 1 eV in r²SCAN, on three oxides and TiCoSb, whose gaps reach 2.2 eV, it fell short of all 14 measured coefficients, typically by a third. Our tests had bands that were fitted to HSE06's levels at fewer k-points."}, "notes": ["Each mass is that of one parabolic band with as many holes and the same conductivity or Seebeck coefficient.", "While one sign of carrier conducts, the coefficient depends on how the relaxation time changes with energy, and not on its length. The second set of values has scattering in proportion to the density of states, which in doped crystals missed measurements by more, nearly always falling short, and sometimes had the wrong sign.", "Doping only moves the Fermi level in the static crystal's bands, which is crude at 10²¹ per cm³. Phonon drag and polarons are left out, and whether the crystal can be so doped or so heated isn't calculated.", "The remaining notes are on the crystal's structure and ground state.", "The gap in r²SCAN is typically 20 to 30% too narrow, by our tests."], "caution": "Some of these results are doubtful; see the notes after them.", "values": {"net_doping_per_cm3": [1e+18, 1e+19, 1e+20, 1e+21], "seebeck_coefficient_microvolt_per_K": {"300 K": [872, 673, 475, 274], "600 K": [962, 764, 566, 369], "900 K": [1005, 807, 608, 410]}, "seebeck_coefficient_with_scattering_by_density_of_states_microvolt_per_K": {"300 K": [928, 729, 531, 334], "600 K": [1062, 864, 665, 468], "900 K": [1067, 868, 670, 470]}, "conductivity_over_relaxation_time_1e18_per_ohm_m_s": {"300 K": [0.00088, 0.0087, 0.087, 0.84], "600 K": [0.00069, 0.0069, 0.069, 0.68], "900 K": [0.00077, 0.0077, 0.077, 0.77]}, "fermi_level_below_the_valence_band_top_eV": {"300 K": [-0.23, -0.17, -0.11, -0.05], "600 K": [-0.49, -0.37, -0.25, -0.13], "900 K": [-0.75, -0.58, -0.4, -0.22]}, "conductivity_mass_in_electron_masses": {"300 K": [32, 32, 32, 34], "600 K": [41, 41, 41, 42], "900 K": [37, 37, 37, 36]}, "seebeck_mass_in_electron_masses": {"300 K": [19, 19, 19, 18], "600 K": [19, 19, 19, 19], "900 K": [17, 17, 17, 17]}, "highest_power_factor_over_relaxation_time_1e10_W_per_m_K2_s": {"300 K": 6.3, "600 K": 9.2, "900 K": 13}, "doping_at_that_power_factor_per_cm3": {"300 K": 1e+21, "600 K": 1e+21, "900 K": 1e+21}, "seebeck_coefficient_at_that_power_factor_microvolt_per_K": {"300 K": 274, "600 K": 369, "900 K": 410}, "gap_of_these_bands_eV": 6.67}, "structure": {"cell": {"a": 10.843}, "sites": [["Rb", "8c", 0.25, 0.25, 0.25], ["B", "48h", 0, 0.0816, 0.1326], ["H", "48h", 0, 0.1384, 0.2273]], "relaxed_in": "r²SCAN", "starting_structure": "a measured one from the Crystallography Open Database"}, "ground_state": {"method": "r²SCAN", "program": "dft", "energy_above_hull_meV_per_atom": 0, "magnetic_order": "none"}, "notes_on_the_results": {"notes": ["The holes are so heavy that they may hop rather than move in bands, which the calculation assumes.", "HSE06's levels were calculated at every k-point. A rough fit to them, from r²SCAN's bands, served only to choose the first of those k-points.", "The bands have a gap of 6.67 eV, against a gap of 6.03 eV in r²SCAN with spin–orbit coupling.", "Within 0.3 eV of their top, the valence bands have maxima at a point near k = (0.44, 0.19, 0) (one valley), at a point near k = (0.31, 0.31, 0.31) (one valley), at X (one valley, 0.07 eV lower), at X (3 valleys, shared by 2 bands, 0.12 eV lower) and further off at other points. Here k is in the reciprocal axes of the conventional cell. Valleys with a barrier of under 15 meV between them count as one. Where two bands cross, the interpolation can make the crossing look like a valley.", "The sums count the calculated bands' states within 1.2 eV of the band edges, with BoltzTraP2's limit on the Fermi function's argument (fd._FD_XMAX) set to 60. For the second set, our script finds the mean squared velocity at each energy in bins of 0.005 meV, on up to eight randomly shifted k-meshes.", "BoltzTraP2 interpolated the bands from 53 k-points that symmetry leaves distinct, and misses further points near the edges by about 2 meV. As a check, the sums were repeated with those further points in the interpolation, with other random shifts. That changes the given tables of Seebeck coefficients and conductivities by 6% or less, with a coefficient's size taken as at least 86 μV/K and at most 500.", "The highest power factor is sought among the dopings of 10¹⁷ to 10²¹ per cm³ that give the coefficient the carriers' own sign, and leave the Fermi level within 0.5 eV of the gap. At 300, 600 and 900 K it is still rising at one of those limits."]}, "run_times": {"this_property": ["r²SCAN+SOC single point with band energies, 6 runs (26 atoms, 3×3×3 k-mesh): from 5 s (bands at 3 k-points) to 27 s (bands at 72 k-points) on 16 vCPUs (AMD EPYC), summing to 73 s.", "Gaussian-process model of a hybrid's correction to the bands, 4 runs: 1 to 3 s each on 4 vCPUs (AMD EPYC), summing to 8 s.", "HSE06+SOC single point with band energies, 3 runs (26 atoms, 16 k-points, light settings): from 68 s (bands at 20 k-points) to 1.7 min (bands at 28 k-points) on 16 vCPUs (AMD EPYC), summing to 4.2 min.", "HSE06+SOC single point with band energies, 2 runs (26 atoms, 16 k-points, light settings): 2.4 min (bands at 6 k-points) and 16 min (bands at 128 k-points) on 16 vCPUs (Intel Xeon).", "BoltzTraP2, band interpolation and Boltzmann transport, 2 runs (26 atoms, 10 bands): 29 s (53 irreducible k-points) and 30 s (81 irreducible k-points) on 4 vCPUs (Intel Xeon).", "BoltzTraP2, band interpolation and search for valleys (26 atoms, 10 bands, 53 irreducible k-points): 3 s on 4 vCPUs (Intel Xeon).", "Together these used 6.4 vCPU-hours."]}}